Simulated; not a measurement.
{"formula": "CdSb", "space_group": "Pbca", "property": "a calculation that gave no result", "of": "relaxed structure and ground state", "method": {"name": "r²SCAN-L", "program": "VASP 6.6.1", "in_general": "The crystal is relaxed with density functional theory in VASP, a plane-wave PAW code, using r²SCAN-L, a meta-GGA functional that takes the density's Laplacian in place of the orbitals' kinetic energy, with spin. DFT starts from a learned potential's guess (PET-MAD or PET-OMat) where that lies near the starting structure, and from the starting structure too where the guess goes far. A few collinear magnetic orders are tried wherever a moment survives, and the relaxation keeps the starting symmetry unless such an order lowers it. All this is at 0 K, for perfectly ordered crystals, without zero-point energy, spin–orbit coupling, a Hubbard U or long-range dispersion forces. VASP gives the energies, forces and stresses, and our own optimiser moves the atoms and the cell, with the stress corrected for the finite cutoff. With moments it converges badly in VASP at these settings. In our tests on 16 small magnets a tenth of its runs failed, and only four crystals had a result after four or more hours on 16 CPUs. Four elements that it doesn't take here converged in it to energies that seem too low by over 0.1 eV per atom, and a compound could do the same."}, "notes": ["Its times may leave out other runs that it had begun."], "structure": {"relaxed_in": null, "starting_structure": "a measured one from the Crystallography Open Database", "before_relaxation": {"space_group": "Pbca", "cell": {"a": 6.471, "b": 8.253, "c": 8.526}, "sites": [["Cd", "8c", 0.044, 0.119, 0.128], ["Sb", "8c", 0.136, 0.572, 0.892]]}}, "notes_on_the_results": {"notes": ["The electrons did not reach self-consistency."]}, "run_times": {"this_calculation": ["VASP, r²SCAN-L single point, 3 runs (16 atoms): from 13 min (3×3×3 k-mesh, spin-polarised, light settings) to 70 min (64 k-points) on 16 vCPUs (AMD EPYC), summing to 2.3 h.", "The learned potential PET-OMat, finite-difference Hessian to precondition DFT's relaxation, 2 runs (16 atoms): 10 to 15 s each on 4 vCPUs.", "VASP, r²SCAN-L relaxation (16 atoms, 24 k-points, 10 steps): 3.6 h on 16 vCPUs (AMD EPYC).", "VASP, r²SCAN-L single point, with its SCF unconverged (16 atoms, 54 k-points): 71 min on 16 vCPUs (Intel Xeon).", "VASP, check of an input that wasn't run, unfinished, 2 runs: 2 s each on 16 vCPUs.", "VASP, r²SCAN-L relaxation, with its SCF unconverged, 2 runs (16 atoms, 54 k-points): 68 to 70 min each on 16 vCPUs (Intel Xeon).", "Together these used 150 vCPU-hours."]}}